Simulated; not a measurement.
{"formula": "Sr3Au4In2", "space_group": "C2/m", "property": "optical response and colour of a metal", "method": {"name": "r²SCAN", "program": "dft", "known_error": "In our tests on 21 metals, its reflectance near 633 nm missed the measured one by 4 percentage points in the median, but by 19 to 28 in copper, TiN and AuAl₂, and in an earlier test by 38 in VN."}, "notes": ["The spectrum is that of independent particles, without local fields or spin–orbit coupling. The free electrons' damping isn't calculated, but taken as 0.1 eV. The transitions between bands are smeared by 0.1 eV, and their lifetimes, which would smooth peaks and dips, are left out.", "A reflectance is a flat surface's at normal incidence, and the colour is that of its mirror reflection in daylight. They and ε are means over polarisations. The film is free-standing and has that mean ε, and the sunlight is AM1.5G. The sphere is far smaller than the wavelength, and a value for a range is a mean over photon energy.", "r²SCAN puts the filled d bands of Au too high, so any transitions from them begin too low, in a true metal by some tenths of an eV.", "The lowest plasmon is taken as the first energy at which ε₁ rises through zero with an ε₂ under 2, or under 5 if that zero is sharp. The strongest peak of energy loss can lie far higher. Over 8 eV ε₁ often grazes zero, so the plasmon can be many eV wide, and another zero could have counted. Its energy hasn't been tested against measurement."], "structure": {"cell": {"a": 12.06, "b": 4.644, "c": 9.351, "beta": 113.93}, "sites": [["Sr", "2a", 0, 0, 0], ["Sr", "4i", 0.3677, 0, 0.3027], ["Au", "4i", 0.0849, 0, 0.4232], ["Au", "4i", 0.2804, 0, 0.932], ["In", "4i", 0.335, 0, 0.6656]], "relaxed_in": "r²SCAN", "starting_structure": "a calculated one from the Alexandria database"}, "values": {"unscreened_plasma_energy_of_free_electrons_eV": 3.74, "least_unscreened_plasma_energy_over_polarisations_eV": 2.65, "polarisation_of_plasmon_and_onset": "in the direction in which the crystal conducts best", "lowest_plasmon_eV": 8.35, "interband_onset_eV": null, "reflectance_percent": {"450 nm": 51, "550 nm": 57, "633 nm": 54, "650 nm": 54}, "permittivity_at_633_nm": {"ε1": -3.8, "ε2": 14}, "interband_ε2": {"0.5 eV": 75, "0.75 eV": 42, "1 eV": 30, "1.25 eV": 20, "1.5 eV": 16, "2 eV": 14, "3 eV": 7.2, "5 eV": 5.4}, "plasmonic_quality_−ε1/ε2_at_633_nm": 0.27, "colour_CIELAB": {"L*": 80, "a*": -3, "b*": 5, "C*": 6}, "sunlight_absorbed_by_an_opaque_piece_percent": 38, "daylight_through_a_10_nm_film_percent": 34, "width_of_hyperbolic_range_eV": 0.0, "absorption_of_a_small_sphere_in_water_um2_per_um3": {"400 to 700 nm": 28, "700 to 1350 nm": 6.9}, "mean_interband_ε2_from_800_to_2500_nm": 33}, "ground_state": {"method": "r²SCAN", "program": "dft", "energy_above_hull_meV_per_atom": 22, "magnetic_order": "none"}, "notes_on_the_results": {"notes": ["The free electrons' plasma energy is 3.74 eV (4.8 along b, 3.5 at 26° from c and 2.7 at 50° from a). The plasmon is given for light polarised in the direction in which the crystal conducts best. That polarisation's ε₁ first rises through zero at 4.33 eV, but with an ε₂ of 4.4 that is too damped to count as a plasmon. With such a loss a zero counts only if its width is under a fifth of its energy, and this one's width is 3.44 eV. The lowest zero that is sharp, or has little loss, is the plasmon at 8.35 eV.", "Up to 8 eV, the mean ε₂ of the transitions between bands has a local peak of 5.8 at 4.8 eV. For light polarised in the direction in which the crystal conducts best, the ε₂ of the transitions between bands is already over 1 at 0.3 eV, the lowest energy that is looked at, so no onset is given. A clear window, in which it stays under 1 just above the plasmon, is looked for only where the plasmon lies under 5 eV.", "At 633 nm, depending on the polarisation, the reflectance runs from 52 to 57%, a contrast of 6 points by the unrounded values.", "Between 0.5 and 5 eV, a small sphere of it in water absorbs with its most prominent peak at 3.41 eV, where its cross-section for each volume is 72 μm² per μm³ and ε is −2.5 + 4.2i for the polarisation that absorbs most. The sphere's plasmon needs ε₁ near −3.5 and a small ε₂.", "From 3.40 eV to 5.49 eV, ε₁ is negative for one polarisation and positive for another, and that is the widest of several such stretches. But to count as hyperbolic it has to be larger in size than ε₂ in both, and no such range is 0.05 eV wide. Within that stretch it comes nearest at 3.96 eV, where ε is −1.1 + 4.3i along b and 1.3 + 4.9i at 3° from a."]}, "run_times": {"this_property": ["r²SCAN single point with independent-particle optics (9 atoms, 240 k-points, 120-point k-mesh for the optics, 148 bands, k·p interpolation between the k-points): 1.9 min on 4 vCPUs (AMD EPYC)."]}}